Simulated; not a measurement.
{"molecule": "Mn(O2CH)2", "what": "How bis(formato)manganese ionises, takes up an electron and breaks into ions, in the gas", "formula": "C2H2MnO4", "ligands": {"O2CH": "formato"}, "about": "Each species is calculated as one molecule in vacuum, in its lowest form found. Molecules are chosen to fill series, and some have never been made.", "series": ["The ions of M(O2CH)2, in the gas", "The ions of MnX2, in the gas", "Ions by the loss of O2CH from M(O2CH)2, in the gas", "Ions by the loss of X from MnX2, in the gas"], "method": {"program": "PySCF 2.15.1, with density fitting. Our own code converges most of its orbitals, by direct minimisation, moves the atoms, and does some of its sums in a faster order.", "structures": "Relaxed in ωB97X-D3(BJ) and def2-TZVP (def2-SVP on C and H past 12 atoms), with core potentials beyond Kr, and with diffuse s and p functions for an anion. Differences of its forces gave the harmonic vibrations. Hirshfeld's charges and spins rest on spherical, spin-restricted Hartree–Fock atoms in their ground configurations, with fractional fillings.", "search": "A neutral's shapes, conformers and spins were searched with the learned potential OrbMol-v2, and then with DFT. Each ion was relaxed in its likely spins, first in def2-SVP, from the neutral's structure, from forms that the potential proposed and, with up to 8 atoms, from stretched and bent ones. It's the lowest form that any start reached, even if its bonds changed. Other isomers weren't searched for, and may lie lower.", "energies": "Differences of single points on those structures, with all electrons and scalar relativity (X2C), in x2c-TZVPPall with diffuse s, p and d functions (on H, x2c-TZVPall with a diffuse s). Each electronic state is the lowest found in ωB97X-D3(BJ), and the other methods start from it. Open shells are unrestricted, and so is a singlet where that was found to lower it. The main method is ωB97M-V, whose VV10 term is added after convergence, and B2GP-PLYP is a double hybrid. Each species has the spin that is lowest in ωB97M-V, unless all three other functionals put another lower. PBE0, and r²SCAN more so, tend to spread a hole or an extra electron too widely, which makes such ions too stable. An anion counts only if it holds its electron, in ωB97M-V and at its own structure, since the energy of one that doesn't depends on the basis.", "CCSD(T)": "On BHandHLYP's determinant of the same state, in x2c-QZVPPall with diffuse s to f functions (on H, x2c-TZVPPall with diffuse s and p). The empty orbitals are cut to the natural ones with fillings over about 10⁻⁴, and MP2 adds the rest. The valence is correlated, with the outer core of groups 1 to 12 and the filled d shell of groups 13 and 14. It isn't extrapolated to a complete basis.", "shared_terms": "Every method's value includes the same spin–orbit shift, from two-component X2C with Boettger's screening, in a split-valence basis, with 30% exact and 70% non-collinear Slater exchange, whose spin part is scaled where a transition metal's spin would otherwise change. In tests that scaling itself lowered a state by up to 0.14 eV (2% of an ionisation energy), and which states had it isn't recorded. The shift can also miss much of a degenerate level's lowering, which matters most in small radicals of heavy metals. Adiabatic values and thresholds are for 0 K, with the same unscaled zero-point energies. Vertical ones have none. An affinity is positive where the anion lies below the neutral.", "neutrals_whose_search_was_refined_in_PBE0-D3(BJ)_in_dft": ["O2CH"]}, "checks_against_measurements": ["On 24 measured vertical ionisation energies of transition metals' compounds (d⁰ and d¹⁰ halides and oxides, metallocenes and two carbonyls), ωB97M-V is off by a mean of 0.22 eV (2.3%), which passes the limit of 5% that was set beforehand, as do its trends. It had no case like this one, so this counts as unchecked.", "On 23 measured adiabatic ionisation energies of transition metals' compounds (small oxides, carbonyls, Cp compounds and three monofluorides), ωB97M-V is off by a mean of 0.22 eV (2.9%), which passes the limit of 5% that was set beforehand, as do its trends. It had no case like this one, so this counts as unchecked.", "On 36 measured adiabatic electron affinities of transition metals' compounds (mostly oxides and carbonyls, with only two halides), ωB97M-V is off by a mean of 0.20 eV (9.8%), which passes the limit of 12% that was set beforehand, as do its trends. It had no case like this one, so this counts as unchecked.", "On 14 measured vertical detachment energies (two thirds of them of metal halides' closed-shell anions), ωB97M-V is off by a mean of 0.13 eV (2.7%), but that is too few to judge. It gave no value for 1 more. Its mean signed error is -2.0%, and its largest is 0.22 eV. Its differences between related molecules are 17% off, and 5 of the 5 that are clearly not zero have the right sign. The other methods' mean errors are PBE0-D3(BJ) 11.1% on 14, r²SCAN-D4 15.0% on 14, B2GP-PLYP-D3(BJ) 5.4% on 14, CCSD(T) 1.2% on 14.", "On 16 measured thresholds of dissociative ionisation (of halomethanes, three hydrides and three carbonyls), ωB97M-V is off by a mean of 0.25 eV (2.1%), which passes the limit of 3% that was set beforehand, as do its trends. It had no case like this one, so this counts as unchecked.", "Vertical affinities and the other thresholds have no check of their own."], "check_of_the_search": "120 of these molecules, of up to 25 atoms, were drawn at random and calculated again from other starts, with twice the search. Of 63 main-group ones, 59 kept their ionisation energies and adiabatic affinity within 0.05 eV (about 0.5% of an ionisation energy), and in 1 a value changed by over 0.2 eV or only one search found the ion. Of 57 with a transition metal, 54 kept their ionisation energies and adiabatic affinity within 0.05 eV (about 0.5% of an ionisation energy), and in none a value changed by over 0.2 eV or only one search found the ion.", "check_in_a_second_code": "Psi4 1.11 repeated ωB97M-V's single points for 56 small molecules drawn at random, from its own first guess and with no search for the electronic state. Of 99 adiabatic ionisation energies and affinities, 88 agree within 0.02 eV (about 0.2% of an ionisation energy, or 1% of an affinity), and 9 differ by over 0.1 eV. In 8 of those Psi4's total energies are the higher, as they would be if it stopped in a higher state. The median difference is 0.3 meV. ", "doubts": ["Some of these results are doubtful; see the notes after them."], "ionisation": {"vertical_ionisation_energy": {"eV": {"ωB97M-V": 10.47, "PBE0-D3(BJ)": 10.14, "r²SCAN-D4": 9.61, "B2GP-PLYP-D3(BJ)": 10.68, "CCSD(T)": 10.68}, "agreement": "They agree on its sign, and span 1.07 eV (10% of ωB97M-V's).", "of_which_eV": {"spin–orbit": 0.0}}, "adiabatic_ionisation_energy": {"eV": {"ωB97M-V": 8.92, "PBE0-D3(BJ)": 8.72, "r²SCAN-D4": 8.27, "B2GP-PLYP-D3(BJ)": 9.05, "CCSD(T)": 8.95}, "agreement": "They agree on its sign, and span 0.78 eV (9% of ωB97M-V's).", "of_which_eV": {"zero-point": 0.04, "spin–orbit": 0.0}}, "the_ion's_relaxation_from_the_neutral's_structure_in_ωB97M-V_eV": -1.59, "the_orbital_that_is_emptied_in_ωB97M-V": {"percent_on": {"O 2p": 64, "Mn 3d": 33}, "rms_radius_Å": 1.6, "without_that_electron_it_is_a": "quintet"}}, "attachment": {"adiabatic_electron_affinity": {"eV": {"ωB97M-V": 0.44, "PBE0-D3(BJ)": 0.57, "r²SCAN-D4": 0.65, "B2GP-PLYP-D3(BJ)": 0.52, "CCSD(T)": 0.57}, "agreement": "They agree on its sign, and span 0.21 eV (48% of ωB97M-V's).", "of_which_eV": {"zero-point": 0.04, "spin–orbit": 0.0}}, "anion's_vertical_detachment_energy": {"eV": {"ωB97M-V": 1.55, "PBE0-D3(BJ)": 1.69, "r²SCAN-D4": 1.77, "B2GP-PLYP-D3(BJ)": 1.64, "CCSD(T)": 1.74}, "agreement": "They agree on its sign, and span 0.22 eV (14% of ωB97M-V's).", "of_which_eV": {"spin–orbit": 0.0}}, "the_extra_electron's_orbital_in_the_relaxed_anion_in_ωB97M-V": {"percent_on": {"Mn 4s": 60, "O 2p": 9, "beyond the free atoms' filled and partly filled shells": 27}, "rms_radius_Å": 2.1, "without_that_electron_it_is_a": "sextet"}, "notes": ["At the neutral's structure, Mn(O2CH)2⁻ isn't bound in these calculations, so no vertical affinity is given."]}, "breaking": {"a_threshold_is": "The least energy that an electron has to bring, for two parts at rest in their lowest forms. An ion can appear later than that, since no barrier or rate of breaking is calculated, and attachment happens only at the molecule's resonances, which aren't calculated either. A negative threshold means that the step gives out energy. To break a bond into neutrals or an ion pair, an electron usually has to excite the molecule first, which can take several eV more than the energy given. Only the breaks that are listed were calculated, and another, such as one within a ligand or the loss of H2 or HX, may need less.", "breaks": [{"parts": [{"species": "Mn(O2CH)", "name": "(formato)manganese", "spins": {"Mn(O2CH)": "septet", "Mn(O2CH)⁺": "sextet", "Mn(O2CH)⁻": "sextet"}, "in_ωB97M-V_eV": {"adiabatic ionisation energy": 7.21, "adiabatic electron affinity": 1.03}}, {"species": "O2CH", "name": "the neutral radical of the formato ligand", "spins": {"O2CH": "doublet", "O2CH⁺": "singlet", "O2CH⁻": "singlet"}, "in_ωB97M-V_eV": {"adiabatic ionisation energy, to O2CH⁺ (rearranged)": 7.45, "adiabatic electron affinity": 3.5}, "notes": ["O2CH⁺ has 1 stretched or broken C–H bond (1.91 Å) and 1 new O–H contact at a bonding distance (0.99 Å).", "In the search's def2-SVP, the lowest form with the neutral's bonds is a triplet 4.2 eV higher, which may not be a minimum."]}], "thresholds": [{"bond dissociation energy at 0 K": "Mn(O2CH)2 → Mn(O2CH) + O2CH", "eV": {"ωB97M-V": 5.03, "PBE0-D3(BJ)": 4.7, "r²SCAN-D4": 4.55, "B2GP-PLYP-D3(BJ)": 5.07, "CCSD(T)": 5.11}, "agreement": "They agree on its sign, and span 0.56 eV (11% of ωB97M-V's).", "of_which_eV": {"zero-point": -0.17, "spin–orbit": 0.0}}, {"dissociative ionisation": "e⁻ + Mn(O2CH)2 → Mn(O2CH)⁺ + O2CH + 2 e⁻", "eV": {"ωB97M-V": 12.25, "PBE0-D3(BJ)": 12.04, "r²SCAN-D4": 11.98, "B2GP-PLYP-D3(BJ)": 12.37, "CCSD(T)": 12.42}, "agreement": "They agree on its sign, and span 0.44 eV (4% of ωB97M-V's).", "of_which_eV": {"zero-point": -0.15, "spin–orbit": 0.0}, "dissociation_energy_of_Mn(O2CH)2⁺_into_these_in_ωB97M-V_eV": 3.33}, {"dissociative ionisation": "e⁻ + Mn(O2CH)2 → Mn(O2CH) + O2CH⁺ (rearranged) + 2 e⁻", "eV": {"ωB97M-V": 12.48, "PBE0-D3(BJ)": 12.35, "r²SCAN-D4": 12.35, "B2GP-PLYP-D3(BJ)": 12.42, "CCSD(T)": 12.53}, "agreement": "They agree on its sign, and span 0.18 eV (1% of ωB97M-V's).", "of_which_eV": {"zero-point": -0.07, "spin–orbit": 0.0}, "dissociation_energy_of_Mn(O2CH)2⁺_into_these_in_ωB97M-V_eV": 3.56}, {"dissociative attachment": "e⁻ + Mn(O2CH)2 → Mn(O2CH)⁻ + O2CH", "eV": {"ωB97M-V": 4.01, "PBE0-D3(BJ)": 3.94, "r²SCAN-D4": 3.9, "B2GP-PLYP-D3(BJ)": 4.15, "CCSD(T)": 4.22}, "agreement": "They agree on its sign, and span 0.32 eV (8% of ωB97M-V's).", "of_which_eV": {"zero-point": -0.19, "spin–orbit": 0.0}, "dissociation_energy_of_Mn(O2CH)2⁻_into_these_in_ωB97M-V_eV": 4.45}, {"dissociative attachment": "e⁻ + Mn(O2CH)2 → Mn(O2CH) + O2CH⁻", "eV": {"ωB97M-V": 1.54, "PBE0-D3(BJ)": 1.36, "r²SCAN-D4": 1.35, "B2GP-PLYP-D3(BJ)": 1.46, "CCSD(T)": 1.53}, "agreement": "They agree on its sign, and span 0.19 eV (12% of ωB97M-V's).", "of_which_eV": {"zero-point": -0.11, "spin–orbit": 0.0}, "dissociation_energy_of_Mn(O2CH)2⁻_into_these_in_ωB97M-V_eV": 1.98}, {"ion pair": "e⁻ + Mn(O2CH)2 → Mn(O2CH)⁺ + O2CH⁻ + e⁻", "eV": {"ωB97M-V": 8.75, "PBE0-D3(BJ)": 8.71, "r²SCAN-D4": 8.78, "B2GP-PLYP-D3(BJ)": 8.75, "CCSD(T)": 8.85}, "agreement": "They agree on its sign, and span 0.14 eV (2% of ωB97M-V's).", "of_which_eV": {"zero-point": -0.09, "spin–orbit": 0.0}}]}], "notes": ["In ωB97M-V the lowest dissociative ionisation here is e⁻ + Mn(O2CH)2 → Mn(O2CH)⁺ + O2CH + 2 e⁻, at 12.25 eV. It's the lowest in the other methods too.", "In ωB97M-V the lowest dissociative attachment here is e⁻ + Mn(O2CH)2 → Mn(O2CH) + O2CH⁻, at 1.54 eV. It's the lowest in the other methods too."]}, "structures": [{"species": "Mn(O2CH)2", "spin": "sextet", "⟨S²⟩_in_ωB97M-V": 8.75, "spins_relaxed": ["doublet", "quartet", "sextet"], "starts_relaxed": {"by the learned potential": 46, "by DFT": 4}, "in_ωB97X-D3(BJ)": {"parts": [{"part": "Mn", "count": 1, "Hirshfeld_charge_e": 0.62, "Hirshfeld_spin": 4.7}, {"part": "O2CH", "count": 2, "distances_Å": {"Mn–O": [2.114, 2.114]}, "Hirshfeld_charge_e": -0.31, "Hirshfeld_spin": 0.15}], "angles_degrees": {"O–Mn–O": [63, 137]}, "zero_point_energy_eV": 1.29, "atoms_Å": "Mn 0.000 0.000 0.000; O 0.749 -1.911 0.507; C 0.144 -2.370 -0.502; O -0.535 -1.615 -1.254; H 0.209 -3.442 -0.730; O 0.786 1.949 -0.234; C -0.143 2.367 0.513; O -0.999 1.574 0.996; H -0.206 3.438 0.747"}}, {"species": "Mn(O2CH)2⁺", "spin": "quintet", "⟨S²⟩_in_ωB97M-V": 6.06, "spins_relaxed": ["singlet", "triplet", "quintet", "septet"], "starts_relaxed": {"by the learned potential": 32, "by DFT": 5}, "in_ωB97X-D3(BJ)": {"parts": [{"part": "Mn", "count": 1, "Hirshfeld_charge_e": 0.84, "Hirshfeld_spin": 3.9}, {"part": "O2CH", "count": 2, "distances_Å": {"Mn–O": [1.918, 1.919]}, "Hirshfeld_charge_e": 0.08, "Hirshfeld_spin": 0.05}], "angles_degrees": {"O–Mn–O": [68, 112, 180]}, "zero_point_energy_eV": 1.327, "atoms_Å": "Mn 0.000 0.000 0.000; O 1.145 -1.537 -0.082; C 0.141 -2.223 -0.468; O -0.949 -1.567 -0.573; H 0.209 -3.291 -0.691; O 0.950 1.566 0.573; C -0.139 2.223 0.468; O -1.145 1.538 0.082; H -0.206 3.291 0.690"}}, {"species": "Mn(O2CH)2⁻", "spin": "septet", "⟨S²⟩_in_ωB97M-V": 12.0, "spins_relaxed": ["singlet", "triplet", "quintet", "septet"], "electronic_energies_of_other_low_spins_over_this_one_eV": {"quintet": {"ωB97M-V": -0.17, "PBE0-D3(BJ)": 0.13, "r²SCAN-D4": 0.19, "B2GP-PLYP-D3(BJ)": 0.19}}, "starts_relaxed": {"by the learned potential": 48, "by DFT": 6}, "in_ωB97X-D3(BJ)": {"parts": [{"part": "Mn", "count": 1, "Hirshfeld_charge_e": 0.05, "Hirshfeld_spin": 5.67}, {"part": "O2CH", "count": 2, "distances_Å": {"Mn–O": [2.199, 2.37]}, "Hirshfeld_charge_e": -0.53, "Hirshfeld_spin": 0.17}], "angles_degrees": {"O–Mn–O": [58, 91, 102, 132]}, "zero_point_energy_eV": 1.248, "atoms_Å": "Mn 0.000 0.000 0.000; O 1.693 -0.981 -1.002; C 1.673 -1.962 -0.209; O 0.859 -2.085 0.729; H 2.427 -2.760 -0.366; O 1.027 2.112 -0.261; C 1.318 2.012 0.949; O 1.001 1.028 1.672; H 1.885 2.836 1.429"}}], "notes_on_the_results": {"doubts": ["The methods disagree on the spin of Mn(O2CH)2⁻: the quintet is lower in ωB97M-V, by up to 0.17 eV. The relaxed Mn(O2CH)2⁻ is taken as the septet in every method.", "In the reference determinant of CCSD(T), Mn(O2CH)2⁺ at the neutral's structure is a mixture of spins (⟨S²⟩ is 6.62, against 6.00 for a pure quintet), which makes CCSD(T) and B2GP-PLYP-D3(BJ) less sure."]}, "run_times": ["search over shapes, conformers and spins, with the learned potential OrbMol-v2, 2 runs (5 to 9 atoms): 30 to 38 s each on 4 vCPUs (AMD EPYC).", "ωB97X-D3(BJ) relaxations of a neutral species, with its vibrations, and its single points in four functionals and with spin–orbit coupling, and its ions at that structure, its Hartree–Fock orbitals and its dipole in small fields, in PySCF (9 atoms): 1,126 s on 8 vCPUs (AMD EPYC).", "CCSD(T) in a quadruple-zeta basis, in PySCF, 5 runs (9 atoms): 1,755 to 4,583 s each on 32 vCPUs (AMD EPYC, Intel Xeon).", "search over the ions' shapes, conformers and spins, with the learned potential OrbMol-v2, 3 runs (4 to 9 atoms): 30 to 82 s each on 4 vCPUs (AMD EPYC).", "ωB97X-D3(BJ) relaxations of a cation, with its vibrations, and its single points in four functionals and with spin–orbit coupling, in PySCF (9 atoms): 789 s on 8 vCPUs (AMD EPYC).", "ωB97X-D3(BJ) relaxations of an anion, with its vibrations, and its single points in four functionals and with spin–orbit coupling, in PySCF (9 atoms): 1,462 s on 8 vCPUs (AMD EPYC).", "ωB97X-D3(BJ) relaxations of a neutral species, with its vibrations, and its single points in four functionals and with spin–orbit coupling, and its ions at that structure, its Hartree–Fock orbitals and its dipole in small fields, in PySCF, 2 runs (4 to 5 atoms): 156 to 1,327 s each on 4 vCPUs (AMD EPYC).", "CCSD(T) in a quadruple-zeta basis, in PySCF, 6 runs (5 atoms): 229 to 622 s each on 8 vCPUs (AMD EPYC, Intel Xeon).", "ωB97X-D3(BJ) relaxations of a cation, with its vibrations, and its single points in four functionals and with spin–orbit coupling, in PySCF, 2 runs (4 to 5 atoms): 100 to 238 s each on 4 vCPUs (AMD EPYC).", "ωB97X-D3(BJ) relaxations of an anion, with its vibrations, and its single points in four functionals and with spin–orbit coupling, in PySCF, 2 runs (4 to 5 atoms): 104 to 595 s each on 4 vCPUs (AMD EPYC).", "CCSD(T) in a quadruple-zeta basis, in PySCF, 3 runs (4 atoms): 13 to 82 s each on 4 vCPUs (AMD EPYC)."]}